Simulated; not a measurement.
{"formula": "CoRhSb2", "space_group": "Pmma", "property": "magnetocrystalline anisotropy and orbital moments", "method": {"name": "r²SCAN with spin–orbit coupling, in the projected form, by second variation, summed by tetrahedra, without the spins' canting", "program": "dft", "known_error": "On 20 ferromagnetic metals in our tests, given their measured structures and orders, it had the measured easy direction for 16 and the anisotropy constant within a factor of two for 10, but another order can reverse its sign. r²SCAN has no unique form for spins that can tilt. On 60 random magnets with small cells, in the DFT code but with smearing, older PAW data and coarser k-meshes, the spin–orbit part in its multicollinear form, which we trust less, differed from the projected form's by a median of 21%, and had the other sign for 6."}, "notes": ["The anisotropy is for 0 K, and includes the dipolar energy. We haven't tested the orbital moments against measurements.", "The remaining notes are on the crystal's structure and ground state.", "r²SCAN puts the magnetic metals Cr, Fe and Co too low in energy beside many of their compounds, so one that has been made can seem unstable, most of all where that element is among its competing phases.", "r²SCAN can give a metal moments that are too large, or that the real one lacks, and can choose the wrong order."], "structure": {"cell": {"a": 5.419, "b": 3.924, "c": 6.809}, "sites": [["Co", "2a", 0, 0, 0], ["Rh", "2d", 0, 0.5, 0.5], ["Sb", "2e", 0.25, 0, 0.3227], ["Sb", "2f", 0.25, 0.5, 0.8426]], "relaxed_in": "r²SCAN", "starting_structure": "a calculated one from the Open Quantum Materials Database"}, "values": {"anisotropy_constant_MJ_per_m3": 0.35, "anisotropy_energy_meV_per_magnetic_atom": 0.16, "easy_axis": "c", "hard_axis": "a", "direction_is_clear_of_the_k_point_error": true, "orbital_moments_μB": {"spins along c": {"Co": 0.085}, "spins along b": {"Co": 0.076}}}, "ground_state": {"method": "r²SCAN", "program": "dft", "energy_above_hull_meV_per_atom": 126, "magnetic_order": "antiferromagnetic"}, "notes_on_the_results": {"notes": ["In the calculated order, spins are opposed in all of the Co–Co pairs at 2.71 Å and in all at 3.92 Å. The real crystal's pattern can be another.", "Spin–orbit coupling is added to the collinear state by second variation. In r²SCAN the spin moments within atomic spheres are Co ±1.00 μB.", "The easiest direction is c. Spins along b cost 0.159 meV per magnetic atom more, and along a, the hardest, 0.231. The barrier between the first two is K = 0.351 MJ/m³, to within about 0.028 from the k-points and how they are summed.", "In meV per magnetic atom, the energy along b less that along c is made of +0.160 from spin–orbit coupling in second variation with smearing, −0.002 from removing the smearing and +0.001 from the dipolar fields between the atoms (without a sample's shape). Half the change in each element's spin–orbit energy is Co +0.017, Rh −0.059, Sb +0.203. That splits what two elements cause together equally between them, and would add up to the first part if second order were exact.", "Orbital moments are means over a site's atoms, projected on orthogonalised (Löwdin) atomic orbitals, in second variation, and positive where parallel to the atom's spin.", "The dipolar part is summed over the spin density of the run without spin–orbit coupling. It leaves out each atom's field on itself, taking an atom to be all the points that lie nearest to it.", "In its projected form, r²SCAN sees the spin density only along the direction that is being tested, so a tilt of the spins away from that direction has no exchange field. Symmetry lets the spins cant when they lie along some of these directions. The projected form leaves out the energy of that canting, which can exceed the whole anisotropy, and reverse its sign.", "The finest k-mesh has 1,400 points. The directions' energies are summed on it by tetrahedra, which have no smearing but converge more slowly with the k-mesh. The density, the spin and orbital moments and the elements' shares have a Gaussian smearing of 0.1 eV. The PAW data and the cutoff, of 561 eV, are the defaults of the DFT code.", "The remaining notes are on the crystal's structure and ground state.", "The crystal's relaxation began in space group Pmc2_1 with 8 atoms in the primitive cell, and ended within 0.03 Å of the higher symmetry of space group Pmma."]}, "run_times": {"this_property": ["r²SCAN single point (16 atoms, 175 k-points, spin-polarised): 61 s on 8 vCPUs (Intel Xeon).", "NumPy and SciPy, dipolar sum over the spin density: 9 s on 8 vCPUs (Intel Xeon).", "r²SCAN single point with force-theorem magnetic anisotropy, continued from the converged state (16 atoms, 175 k-points, 1,400-point k-mesh for the non-self-consistent bands, spin-polarised): 13 min on 8 vCPUs (Intel Xeon).", "Together these used 1.8 vCPU-hours."]}}